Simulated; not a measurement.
{"formula": "Sr2MgAg3In4", "space_group": "P-4m2", "property": "Bader charges", "method": {"name": "r²SCAN, with Bader's analysis of the density", "program": "our DFT code", "known_error": "In our tests on over 100 crystals, our DFT code's and VASP's mean charges of an element differed by 0.01 e in the median, and by about 0.3 e at most, in perchlorates, where our DFT code's match a calculation with all the electrons."}, "notes": ["Sites are numbered by element in the order of the structure's list, and are given only where an element's atoms differ by 0.05 e or more.", "A Bader charge is not an oxidation state: in a salt it's usually smaller, and in an alloy it also counts how the atoms share the space.", "Our own script averages the atoms' charges, and gives any maximum of the density on a bond between two like atoms of a non-metal or metalloid to those atoms.", "Electrons between the atoms, as in an electride, count as an atom's unless the density has a maximum there."], "values": {"mean_charges_e": {"Sr": 1.4, "Mg": 1.37, "Ag": -0.8, "In": -0.45}, "charges_of_unlike_sites_e": {"In1": 0.0, "In2": 0.0, "In3": -0.89}, "mean_basin_volumes_Å3": {"Sr": 21.3, "Mg": 9.0, "Ag": 28.0, "In": 30.8}}, "structure": {"cell": {"a": 4.588, "c": 12.286}, "sites": [["Sr", "2g", 0, 0.5, 0.2563], ["Mg", "1a", 0, 0, 0], ["Ag", "1b", 0.5, 0.5, 0], ["Ag", "2g", 0, 0.5, 0.636], ["In", "1c", 0.5, 0.5, 0.5], ["In", "1d", 0, 0, 0.5], ["In", "2g", 0, 0.5, 0.859]], "relaxed_in": "r²SCAN", "starting_structure": "a calculated one from the Alexandria database"}, "ground_state": {"method": "r²SCAN", "program": "our DFT code", "energy_above_hull_meV_per_atom": 83, "magnetic_order": "none"}, "run_times": {"this_property": ["Our DFT code, r²SCAN single point with Bader charges (10 atoms, 324 k-points): 30 s on 4 vCPUs (AMD EPYC)."]}}